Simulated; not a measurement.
{"material": "amorphous LaTaO₄ on GaN", "family": "amorphous insulators on GaN and silicon carbide", "design": {"channel": "GaN", "host": "Ta", "guest": "La", "share": 0.5, "nitrogen": 0}, "what": "one periodic stack of amorphous LaTaO₄ and GaN(0001), with two interfaces", "formula": "Ga120La17Ta17H18N120O77", "method": "Quenched from the melt with the learned potential PET-MAD, and partly relaxed in r²SCAN with the channel's inner planes held. The barriers use this stack's line-up, HSE06 edges for the channel, and dielectric-dependent PBE0 edges for the vibrating glass. The channel is two mirrored halves, whose backs are capped with hydrogen and face each other across a gap.", "check_against_measurements": {"summary": "Barriers for holes were compared with 18 photoemission values from three groups, mostly of simple oxides on GaN. A change of insulator within one group's values was 0.63 eV off, against 1.03 eV for predicting no change, but among the metal oxides alone it was hardly better than predicting no change. Barriers for electrons failed the same check (1.6 eV off, no better than no change), and oxynitrides, the interface's own dipole and the other properties are unchecked.", "properties": {"barrier for holes": {"bar": "missed, with an error in a change of 0.63 eV, where 0.5 was allowed and predicting no change gives 1.03", "least_change_taken_as_resolved": "0.65 eV"}}, "failed": {"barrier for electrons": "an error in a change of 1.63 eV, against a bar of 0.50 and 1.60 for predicting no change"}}, "known_limit": "Against 12 measured cases on GaN and SiC, ten of this method's conduction edges were within about 0.8 eV, as often high as low. MgO's was about 3 eV too low, and that of an oxide of Al and Ti 1.5 eV too high. So a change in the barrier for electrons between insulators was no better than predicting none.", "caveats": ["By our own rule, a cell is partly crystallised if its cations' strongest Bragg peak is over half a perfect crystal's. Glassy ones have 0.15 to 0.4 of it, and some lie between.", "The hybrid's gaps of these glasses can miss those of real films by about 2 eV either way. Silica's is 9.9 eV against a measured 8.9 (Afanas'ev and Stesmans, 2000), and MgO's barriers on GaN are 2.3 eV for holes and 0.1 for electrons, against a measured 1.2 and 2.8 (Supardan and colleagues, 2019)."], "against_photoemission": "This very pair wasn't compared. In the check's La₂O₃ on GaN, the barrier for holes is 0.97 eV below one group's measured value. In the check's Ta₂O₅ on GaN, the insulator's conduction edge over the channel's valence edge is 0.78 eV above one group's measured value, and the barrier for holes is 0.44 eV above one group's measured value. This design may miss by another amount.", "quench_ps": 13.8, "partly_crystallised": false, "strongest_bragg_peak_of_the_cations": 0.213, "barriers_ev": {"electrons": 1.236, "holes": 1.407}, "r2scan_gap_at_one_k_point_ev": 2.208, "largest_force_left_ev_angstrom": 0.124, "structure_from_learned_potential": {"lattice_angstrom": [[9.567, 5.524, 0.0], [-9.567, 5.524, 0.0], [0.0, 0.0, 46.587]], "sites_fractional": [["Ga", 0.9981, 0.4978, 0.6062], ["Ga", 0.1629, 0.8259, 0.6035], ["Ga", 0.9989, 0.0016, 0.6027], ["Ga", 0.1644, 0.3366, 0.6053], ["Ga", 0.3417, 0.6751, 0.6024], ["Ga", 0.3263, 0.1624, 0.6009], ["Ga", 0.4978, 0.5007, 0.6029], ["Ga", 0.6675, 0.8305, 0.5979], ["Ga", 0.4945, 0.001, 0.6007], ["Ga", 0.6625, 0.3363, 0.6017], ["Ga", 0.8318, 0.6683, 0.6016], ["Ga", 0.8175, 0.1585, 0.6034], ["N", 0.1659, 0.6603, 0.5897], ["N", 0.3267, 0.9946, 0.5881], ["N", 0.1616, 0.1702, 0.589], ["N", 0.33, 0.502, 0.5895], ["N", 0.5032, 0.8389, 0.5872], ["N", 0.495, 0.3318, 0.5884], ["N", 0.6645, 0.6626, 0.5871], ["N", 0.8331, 0.002, 0.5882], ["N", 0.6603, 0.1684, 0.5881], ["N", 0.8345, 0.5011, 0.5898], ["N", 0.0002, 0.8349, 0.589], ["N", 0.9915, 0.3279, 0.5914], ["Ga", 0.1662, 0.6653, 0.5474], ["Ga", 0.332, 0.9989, 0.5463], ["Ga", 0.1656, 0.1677, 0.5469], ["Ga", 0.3325, 0.4998, 0.5472], ["Ga", 0.4996, 0.8338, 0.5456], ["Ga", 0.4994, 0.3333, 0.5466], ["Ga", 0.6662, 0.665, 0.5457], ["Ga", 0.8345, 0.0015, 0.5463], ["Ga", 0.6663, 0.167, 0.5463], ["Ga", 0.8344, 0.5002, 0.5472], ["Ga", 0.0006, 0.834, 0.5469], ["Ga", 0.9993, 0.333, 0.5481], ["N", 0.0, 0.5, 0.5328], ["N", 0.1667, 0.8333, 0.5328], ["N", 0.0, 0.0, 0.5328], ["N", 0.1667, 0.3333, 0.5328], ["N", 0.3333, 0.6667, 0.5328], ["N", 0.3333, 0.1667, 0.5328], ["N", 0.5, 0.5, 0.5328], ["N", 0.6667, 0.8333, 0.5328], ["N", 0.5, 0.0, 0.5328], ["N", 0.6667, 0.3333, 0.5328], ["N", 0.8333, 0.6667, 0.5328], ["N", 0.8333, 0.1667, 0.5328], ["Ga", 0.0, 0.5, 0.4908], ["Ga", 0.1667, 0.8333, 0.4908], ["Ga", 0.0, 0.0, 0.4908], ["Ga", 0.1667, 0.3333, 0.4908], ["Ga", 0.3333, 0.6667, 0.4908], ["Ga", 0.3333, 0.1667, 0.4908], ["Ga", 0.5, 0.5, 0.4908], ["Ga", 0.6667, 0.8333, 0.4908], ["Ga", 0.5, 0.0, 0.4908], ["Ga", 0.6667, 0.3333, 0.4908], ["Ga", 0.8333, 0.6667, 0.4908], ["Ga", 0.8333, 0.1667, 0.4908], ["N", 0.1667, 0.6667, 0.477], ["N", 0.3333, 1.0, 0.477], ["N", 0.1667, 0.1667, 0.477], ["N", 0.3333, 0.5, 0.477], ["N", 0.5, 0.8333, 0.477], ["N", 0.5, 0.3333, 0.477], ["N", 0.6667, 0.6667, 0.477], ["N", 0.8333, 1.0, 0.477], ["N", 0.6667, 0.1667, 0.477], ["N", 0.8333, 0.5, 0.477], ["N", 0.0, 0.8333, 0.477], ["N", 1.0, 0.3333, 0.477], ["Ga", 0.1667, 0.6667, 0.435], ["Ga", 0.3333, 1.0, 0.435], ["Ga", 0.1667, 0.1667, 0.435], ["Ga", 0.3333, 0.5, 0.435], ["Ga", 0.5, 0.8333, 0.435], ["Ga", 0.5, 0.3333, 0.435], ["Ga", 0.6667, 0.6667, 0.435], ["Ga", 0.8333, 1.0, 0.435], ["Ga", 0.6667, 0.1667, 0.435], ["Ga", 0.8333, 0.5, 0.435], ["Ga", 0.0, 0.8333, 0.435], ["Ga", 1.0, 0.3333, 0.435], ["N", 0.0, 0.5, 0.4213], ["N", 0.1667, 0.8333, 0.4213], ["N", 0.0, 0.0, 0.4213], ["N", 0.1667, 0.3333, 0.4213], ["N", 0.3333, 0.6667, 0.4213], ["N", 0.3333, 0.1667, 0.4213], ["N", 0.5, 0.5, 0.4213], ["N", 0.6667, 0.8333, 0.4213], ["N", 0.5, 0.0, 0.4213], ["N", 0.6667, 0.3333, 0.4213], ["N", 0.8333, 0.6667, 0.4213], ["N", 0.8333, 0.1667, 0.4213], ["Ga", 0.0, 0.5, 0.3793], ["Ga", 0.1667, 0.8333, 0.3793], ["Ga", 0.0, 0.0, 0.3793], ["Ga", 0.1667, 0.3333, 0.3793], ["Ga", 0.3333, 0.6667, 0.3793], ["Ga", 0.3333, 0.1667, 0.3793], ["Ga", 0.5, 0.5, 0.3793], ["Ga", 0.6667, 0.8333, 0.3793], ["Ga", 0.5, 0.0, 0.3793], ["Ga", 0.6667, 0.3333, 0.3793], ["Ga", 0.8333, 0.6667, 0.3793], ["Ga", 0.8333, 0.1667, 0.3793], ["N", 0.1667, 0.6667, 0.3655], ["N", 0.3333, 1.0, 0.3655], ["N", 0.1667, 0.1667, 0.3655], ["N", 0.3333, 0.5, 0.3655], ["N", 0.5, 0.8333, 0.3655], ["N", 0.5, 0.3333, 0.3655], ["N", 0.6667, 0.6667, 0.3655], ["N", 0.8333, 1.0, 0.3655], ["N", 0.6667, 0.1667, 0.3655], ["N", 0.8333, 0.5, 0.3655], ["N", 0.0, 0.8333, 0.3655], ["N", 1.0, 0.3333, 0.3655], ["H", 0.3333, 1.0, 0.3436], ["H", 0.1667, 0.1667, 0.3436], ["H", 0.3333, 0.5, 0.3436], ["H", 0.5, 0.8333, 0.3436], ["H", 0.6667, 0.6667, 0.3436], ["H", 0.6667, 0.1667, 0.3436], ["H", 0.8333, 0.5, 0.3436], ["H", 0.0, 0.8333, 0.3436], ["H", 1.0, 0.3333, 0.3436], ["Ga", 0.9954, 0.4909, 0.0021], ["Ga", 0.1642, 0.8354, 0.0014], ["Ga", 0.9954, 0.0004, 0.0025], ["Ga", 0.1661, 0.3284, 0.0005], ["Ga", 0.3282, 0.6652, 0.9989], ["Ga", 0.3341, 0.1626, 0.0015], ["Ga", 0.492, 0.4931, 0.9965], ["Ga", 0.6648, 0.8329, 0.9995], ["Ga", 0.5002, 0.9992, 0.0015], ["Ga", 0.6662, 0.3319, 0.0003], ["Ga", 0.8382, 0.6723, 0.9965], ["Ga", 0.8299, 0.1626, 0.0036], ["N", 0.1607, 0.6642, 0.0132], ["N", 0.3325, 0.9963, 0.0149], ["N", 0.1667, 0.1626, 0.0146], ["N", 0.3318, 0.4999, 0.0128], ["N", 0.4973, 0.8298, 0.0133], ["N", 0.5004, 0.3341, 0.0134], ["N", 0.6637, 0.6622, 0.0103], ["N", 0.8275, 0.9954, 0.0156], ["N", 0.6651, 0.1672, 0.0152], ["N", 0.8321, 0.5025, 0.0127], ["N", 0.9966, 0.833, 0.0144], ["N", 0.0005, 0.3277, 0.0151], ["Ga", 0.1665, 0.6667, 0.0556], ["Ga", 0.3333, 0.9996, 0.0564], ["Ga", 0.1669, 0.1662, 0.0562], ["Ga", 0.334, 0.5004, 0.055], ["Ga", 0.4998, 0.8326, 0.0555], ["Ga", 0.5004, 0.3343, 0.0554], ["Ga", 0.6663, 0.6655, 0.0541], ["Ga", 0.8323, 0.9988, 0.0568], ["Ga", 0.6661, 0.167, 0.0565], ["Ga", 0.8329, 0.5011, 0.0553], ["Ga", 0.999, 0.8325, 0.0559], ["Ga", 0.0008, 0.3327, 0.0566], ["N", 0.0, 0.5, 0.0695], ["N", 0.1667, 0.8333, 0.0695], ["N", 0.0, 0.0, 0.0695], ["N", 0.1667, 0.3333, 0.0695], ["N", 0.3333, 0.6667, 0.0695], ["N", 0.3333, 0.1667, 0.0695], ["N", 0.5, 0.5, 0.0695], ["N", 0.6667, 0.8333, 0.0695], ["N", 0.5, 0.0, 0.0695], ["N", 0.6667, 0.3333, 0.0695], ["N", 0.8333, 0.6667, 0.0695], ["N", 0.8333, 0.1667, 0.0695], ["Ga", 0.0, 0.5, 0.1115], ["Ga", 0.1667, 0.8333, 0.1115], ["Ga", 0.0, 0.0, 0.1115], ["Ga", 0.1667, 0.3333, 0.1115], ["Ga", 0.3333, 0.6667, 0.1115], ["Ga", 0.3333, 0.1667, 0.1115], ["Ga", 0.5, 0.5, 0.1115], ["Ga", 0.6667, 0.8333, 0.1115], ["Ga", 0.5, 0.0, 0.1115], ["Ga", 0.6667, 0.3333, 0.1115], ["Ga", 0.8333, 0.6667, 0.1115], ["Ga", 0.8333, 0.1667, 0.1115], ["N", 0.1667, 0.6667, 0.1252], ["N", 0.3333, 1.0, 0.1252], ["N", 0.1667, 0.1667, 0.1252], ["N", 0.3333, 0.5, 0.1252], ["N", 0.5, 0.8333, 0.1252], ["N", 0.5, 0.3333, 0.1252], ["N", 0.6667, 0.6667, 0.1252], ["N", 0.8333, 1.0, 0.1252], ["N", 0.6667, 0.1667, 0.1252], ["N", 0.8333, 0.5, 0.1252], ["N", 0.0, 0.8333, 0.1252], ["N", 1.0, 0.3333, 0.1252], ["Ga", 0.1667, 0.6667, 0.1672], ["Ga", 0.3333, 1.0, 0.1672], ["Ga", 0.1667, 0.1667, 0.1672], ["Ga", 0.3333, 0.5, 0.1672], ["Ga", 0.5, 0.8333, 0.1672], ["Ga", 0.5, 0.3333, 0.1672], ["Ga", 0.6667, 0.6667, 0.1672], ["Ga", 0.8333, 1.0, 0.1672], ["Ga", 0.6667, 0.1667, 0.1672], ["Ga", 0.8333, 0.5, 0.1672], ["Ga", 0.0, 0.8333, 0.1672], ["Ga", 1.0, 0.3333, 0.1672], ["N", 0.0, 0.5, 0.181], ["N", 0.1667, 0.8333, 0.181], ["N", 0.0, 0.0, 0.181], ["N", 0.1667, 0.3333, 0.181], ["N", 0.3333, 0.6667, 0.181], ["N", 0.3333, 0.1667, 0.181], ["N", 0.5, 0.5, 0.181], ["N", 0.6667, 0.8333, 0.181], ["N", 0.5, 0.0, 0.181], ["N", 0.6667, 0.3333, 0.181], ["N", 0.8333, 0.6667, 0.181], ["N", 0.8333, 0.1667, 0.181], ["Ga", 0.0, 0.5, 0.223], ["Ga", 0.1667, 0.8333, 0.223], ["Ga", 0.0, 0.0, 0.223], ["Ga", 0.1667, 0.3333, 0.223], ["Ga", 0.3333, 0.6667, 0.223], ["Ga", 0.3333, 0.1667, 0.223], ["Ga", 0.5, 0.5, 0.223], ["Ga", 0.6667, 0.8333, 0.223], ["Ga", 0.5, 0.0, 0.223], ["Ga", 0.6667, 0.3333, 0.223], ["Ga", 0.8333, 0.6667, 0.223], ["Ga", 0.8333, 0.1667, 0.223], ["N", 0.1667, 0.6667, 0.2367], ["N", 0.3333, 1.0, 0.2367], ["N", 0.1667, 0.1667, 0.2367], ["N", 0.3333, 0.5, 0.2367], ["N", 0.5, 0.8333, 0.2367], ["N", 0.5, 0.3333, 0.2367], ["N", 0.6667, 0.6667, 0.2367], ["N", 0.8333, 1.0, 0.2367], ["N", 0.6667, 0.1667, 0.2367], ["N", 0.8333, 0.5, 0.2367], ["N", 0.0, 0.8333, 0.2367], ["N", 1.0, 0.3333, 0.2367], ["H", 0.3333, 1.0, 0.2586], ["H", 0.1667, 0.1667, 0.2586], ["H", 0.3333, 0.5, 0.2586], ["H", 0.5, 0.8333, 0.2586], ["H", 0.6667, 0.6667, 0.2586], ["H", 0.6667, 0.1667, 0.2586], ["H", 0.8333, 0.5, 0.2586], ["H", 0.0, 0.8333, 0.2586], ["H", 1.0, 0.3333, 0.2586], ["Ta", 0.876, 0.0654, 0.8049], ["La", 0.2711, 0.8813, 0.8662], ["O", 0.1624, 0.3475, 0.646], ["O", 0.1716, 0.0854, 0.9228], ["O", 0.868, 0.0645, 0.845], ["O", 0.8264, 0.6797, 0.6414], ["O", 0.6732, 0.9648, 0.9083], ["O", 0.9001, 0.0655, 0.7394], ["O", 0.8165, 0.149, 0.9639], ["O", 0.0548, 0.4036, 0.7049], ["O", 0.5991, 0.6708, 0.904], ["La", 0.193, 0.4798, 0.8555], ["O", 0.4411, 0.5665, 0.8477], ["Ta", 0.5168, 0.0349, 0.8059], ["O", 0.6717, 0.859, 0.9593], ["O", 0.6805, 0.6585, 0.6885], ["La", 0.109, 0.6421, 0.9321], ["O", 0.9231, 0.2378, 0.7896], ["O", 0.498, 0.4276, 0.7918], ["O", 0.7646, 0.2913, 0.6903], ["O", 0.6803, 0.3233, 0.9601], ["O", 0.7581, 0.1204, 0.6428], ["Ta", 0.4777, 0.1276, 0.9347], ["O", 0.7325, 0.7484, 0.8392], ["O", 0.1171, 0.9325, 0.739], ["O", 0.1853, 0.2309, 0.7568], ["O", 0.379, 0.0789, 0.8119], ["La", 0.0896, 0.3972, 0.7513], ["O", 0.1674, 0.6841, 0.8344], ["O", 0.3087, 0.6739, 0.9599], ["La", 0.8471, 0.5304, 0.6763], ["O", 0.381, 0.9749, 0.911], ["O", 0.6883, 0.1967, 0.8205], ["O", 0.884, 0.4638, 0.9138], ["O", 0.8687, 0.7002, 0.9562], ["O", 0.6569, 0.3343, 0.6422], ["O", 0.5787, 0.0148, 0.6916], ["O", 0.184, 0.3033, 0.9622], ["O", 0.1809, 0.2686, 0.8394], ["Ta", 0.071, 0.075, 0.7344], ["La", 0.271, 0.2124, 0.8033], ["O", 0.1231, 0.1406, 0.6979], ["O", 0.115, 0.7784, 0.7818], ["Ta", 0.0999, 0.7432, 0.7379], ["O", 0.9616, 0.8248, 0.6904], ["La", 0.7232, 0.14, 0.8692], ["O", 0.6553, 0.4901, 0.8757], ["O", 0.9941, 0.4889, 0.6469], ["O", 0.2046, 0.6506, 0.7515], ["O", 0.9268, 0.6008, 0.7309], ["La", 0.0716, 0.1047, 0.8756], ["Ta", 0.3015, 0.2925, 0.9346], ["O", 0.2438, 0.3451, 0.9017], ["Ta", 0.6551, 0.4846, 0.7688], ["La", 0.648, 0.9671, 0.7354], ["O", 0.7377, 0.3788, 0.7769], ["La", 0.5375, 0.6865, 0.7994], ["O", 0.2756, 0.5432, 0.7997], ["O", 0.1563, 0.7938, 0.6421], ["O", 0.3978, 0.7294, 0.6419], ["O", 0.8389, 0.5305, 0.8267], ["Ta", 0.8122, 0.0071, 0.9358], ["O", 0.3589, 0.165, 0.9623], ["O", 0.4894, 0.496, 0.6414], ["La", 0.9494, 0.7709, 0.8171], ["O", 0.4588, 0.1791, 0.687], ["Ta", 0.2147, 0.6782, 0.7952], ["O", 0.7629, 0.9397, 0.6853], ["O", 0.3499, 0.4841, 0.7058], ["O", 0.4688, 0.4619, 0.9562], ["O", 0.9744, 0.9859, 0.6432], ["O", 0.5577, 0.0604, 0.7668], ["O", 0.5596, 0.7223, 0.7478], ["O", 0.9617, 0.9927, 0.9632], ["La", 0.2163, 0.5878, 0.6739], ["O", 0.5817, 0.4827, 0.7322], ["O", 0.493, 0.9993, 0.642], ["O", 0.6746, 0.8248, 0.638], ["O", 0.755, 0.6666, 0.7815], ["O", 0.6962, 0.9372, 0.793], ["Ta", 0.8341, 0.3082, 0.9368], ["O", 0.6562, 0.2022, 0.9143], ["Ta", 0.5332, 0.619, 0.7136], ["Ta", 0.6057, 0.1798, 0.6682], ["O", 0.4913, 0.755, 0.6934], ["O", 0.0229, 0.5004, 0.7906], ["O", 0.1135, 0.9513, 0.8503], ["O", 0.9767, 0.4417, 0.9632], ["O", 0.1915, 0.7659, 0.7027], ["Ta", 0.6101, 0.6214, 0.8662], ["O", 0.0595, 0.799, 0.9064], ["O", 0.0069, 0.0122, 0.7957], ["O", 0.2588, 0.6704, 0.8935], ["O", 0.1493, 0.8569, 0.9618], ["O", 0.4071, 0.8249, 0.7983], ["Ta", 0.8351, 0.8311, 0.6654], ["O", 0.8994, 0.9299, 0.9119], ["O", 0.9035, 0.2039, 0.914], ["O", 0.4638, 0.2843, 0.9164], ["O", 0.936, 0.3562, 0.8468], ["La", 0.9525, 0.2133, 0.6727], ["Ta", 0.0356, 0.8972, 0.9363], ["La", 0.3625, 0.3262, 0.6686], ["O", 0.5074, 0.9708, 0.8477], ["La", 0.2053, 0.9586, 0.6726], ["O", 0.294, 0.1353, 0.6392], ["Ta", 0.859, 0.3879, 0.8125], ["La", 0.6771, 0.5097, 0.9264], ["O", 0.5045, 0.0171, 0.9624], ["Ta", 0.5687, 0.8833, 0.6609], ["La", 0.4669, 0.7735, 0.9237]]}, "structure_after_r2scan": {"lattice_angstrom": [[9.567, 5.524, 0.0], [-9.567, 5.524, 0.0], [0.0, 0.0, 46.587]], "sites_fractional": [["Ga", 0.0045, 0.5008, 0.6053], ["Ga", 0.163, 0.83, 0.6024], ["Ga", 0.9989, 0.0017, 0.6024], ["Ga", 0.1672, 0.3354, 0.6055], ["Ga", 0.3408, 0.6764, 0.6022], ["Ga", 0.3281, 0.1619, 0.6019], ["Ga", 0.4969, 0.5021, 0.6029], ["Ga", 0.6685, 0.8324, 0.598], ["Ga", 0.4989, 0.0014, 0.6014], ["Ga", 0.6641, 0.3362, 0.602], ["Ga", 0.8334, 0.6678, 0.6008], ["Ga", 0.8254, 0.1657, 0.6036], ["N", 0.1684, 0.6654, 0.589], ["N", 0.3313, 0.9969, 0.5883], ["N", 0.1641, 0.1692, 0.5891], ["N", 0.3296, 0.5032, 0.5893], ["N", 0.5038, 0.8386, 0.5871], ["N", 0.4961, 0.333, 0.5888], ["N", 0.6653, 0.6635, 0.5873], ["N", 0.8339, 0.0043, 0.5882], ["N", 0.6636, 0.1693, 0.5883], ["N", 0.8366, 0.5007, 0.5897], ["N", 0.9993, 0.8362, 0.5881], ["N", 0.9975, 0.3312, 0.5906], ["Ga", 0.1666, 0.6659, 0.5471], ["Ga", 0.333, 0.9995, 0.5466], ["Ga", 0.1662, 0.1677, 0.5471], ["Ga", 0.3321, 0.5, 0.5473], ["Ga", 0.4996, 0.8339, 0.5457], ["Ga", 0.4994, 0.3333, 0.547], ["Ga", 0.6661, 0.6651, 0.5459], ["Ga", 0.8345, 0.0019, 0.5464], ["Ga", 0.6666, 0.167, 0.5466], ["Ga", 0.8345, 0.4998, 0.5472], ["Ga", 0.0003, 0.8342, 0.5465], ["Ga", 0.0002, 0.3333, 0.548], ["N", 0.0, 0.5, 0.5328], ["N", 0.1667, 0.8333, 0.5328], ["N", 0.0, 0.0, 0.5328], ["N", 0.1667, 0.3333, 0.5328], ["N", 0.3333, 0.6667, 0.5328], ["N", 0.3333, 0.1667, 0.5328], ["N", 0.5, 0.5, 0.5328], ["N", 0.6667, 0.8333, 0.5328], ["N", 0.5, 0.0, 0.5328], ["N", 0.6667, 0.3333, 0.5328], ["N", 0.8333, 0.6667, 0.5328], ["N", 0.8333, 0.1667, 0.5328], ["Ga", 0.0, 0.5, 0.4908], ["Ga", 0.1667, 0.8333, 0.4908], ["Ga", 0.0, 0.0, 0.4908], ["Ga", 0.1667, 0.3333, 0.4908], ["Ga", 0.3333, 0.6667, 0.4908], ["Ga", 0.3333, 0.1667, 0.4908], ["Ga", 0.5, 0.5, 0.4908], ["Ga", 0.6667, 0.8333, 0.4908], ["Ga", 0.5, 0.0, 0.4908], ["Ga", 0.6667, 0.3333, 0.4908], ["Ga", 0.8333, 0.6667, 0.4908], ["Ga", 0.8333, 0.1667, 0.4908], ["N", 0.1667, 0.6667, 0.477], ["N", 0.3333, 1.0, 0.477], ["N", 0.1667, 0.1667, 0.477], ["N", 0.3333, 0.5, 0.477], ["N", 0.5, 0.8333, 0.477], ["N", 0.5, 0.3333, 0.477], ["N", 0.6667, 0.6667, 0.477], ["N", 0.8333, 1.0, 0.477], ["N", 0.6667, 0.1667, 0.477], ["N", 0.8333, 0.5, 0.477], ["N", 0.0, 0.8333, 0.477], ["N", 1.0, 0.3333, 0.477], ["Ga", 0.1667, 0.6667, 0.435], ["Ga", 0.3333, 1.0, 0.435], ["Ga", 0.1667, 0.1667, 0.435], ["Ga", 0.3333, 0.5, 0.435], ["Ga", 0.5, 0.8333, 0.435], ["Ga", 0.5, 0.3333, 0.435], ["Ga", 0.6667, 0.6667, 0.435], ["Ga", 0.8333, 1.0, 0.435], ["Ga", 0.6667, 0.1667, 0.435], ["Ga", 0.8333, 0.5, 0.435], ["Ga", 0.0, 0.8333, 0.435], ["Ga", 1.0, 0.3333, 0.435], ["N", 0.0, 0.5, 0.4213], ["N", 0.1667, 0.8333, 0.4213], ["N", 0.0, 0.0, 0.4213], ["N", 0.1667, 0.3333, 0.4213], ["N", 0.3333, 0.6667, 0.4213], ["N", 0.3333, 0.1667, 0.4213], ["N", 0.5, 0.5, 0.4213], ["N", 0.6667, 0.8333, 0.4213], ["N", 0.5, 0.0, 0.4213], ["N", 0.6667, 0.3333, 0.4213], ["N", 0.8333, 0.6667, 0.4213], ["N", 0.8333, 0.1667, 0.4213], ["Ga", 0.0, 0.5, 0.3793], ["Ga", 0.1667, 0.8333, 0.3793], ["Ga", 0.0, 0.0, 0.3793], ["Ga", 0.1667, 0.3333, 0.3793], ["Ga", 0.3333, 0.6667, 0.3793], ["Ga", 0.3333, 0.1667, 0.3793], ["Ga", 0.5, 0.5, 0.3793], ["Ga", 0.6667, 0.8333, 0.3793], ["Ga", 0.5, 0.0, 0.3793], ["Ga", 0.6667, 0.3333, 0.3793], ["Ga", 0.8333, 0.6667, 0.3793], ["Ga", 0.8333, 0.1667, 0.3793], ["N", 0.1667, 0.6667, 0.3655], ["N", 0.3333, 1.0, 0.3655], ["N", 0.1667, 0.1667, 0.3655], ["N", 0.3333, 0.5, 0.3655], ["N", 0.5, 0.8333, 0.3655], ["N", 0.5, 0.3333, 0.3655], ["N", 0.6667, 0.6667, 0.3655], ["N", 0.8333, 1.0, 0.3655], ["N", 0.6667, 0.1667, 0.3655], ["N", 0.8333, 0.5, 0.3655], ["N", 0.0, 0.8333, 0.3655], ["N", 1.0, 0.3333, 0.3655], ["H", 0.3333, 1.0, 0.3436], ["H", 0.1667, 0.1667, 0.3436], ["H", 0.3333, 0.5, 0.3436], ["H", 0.5, 0.8333, 0.3436], ["H", 0.6667, 0.6667, 0.3436], ["H", 0.6667, 0.1667, 0.3436], ["H", 0.8333, 0.5, 0.3436], ["H", 0.0, 0.8333, 0.3436], ["H", 1.0, 0.3333, 0.3436], ["Ga", 0.0001, 0.4937, 0.0016], ["Ga", 0.1679, 0.8355, 0.0009], ["Ga", 0.9992, 0.0018, 0.0025], ["Ga", 0.1698, 0.3295, 0.9999], ["Ga", 0.3316, 0.6661, 0.9984], ["Ga", 0.3388, 0.1637, 0.001], ["Ga", 0.4962, 0.4945, 0.9963], ["Ga", 0.6695, 0.8354, 0.9992], ["Ga", 0.5032, 1.0, 0.0005], ["Ga", 0.6701, 0.3333, 0.9999], ["Ga", 0.841, 0.674, 0.9966], ["Ga", 0.8332, 0.164, 0.0035], ["N", 0.165, 0.6657, 0.0133], ["N", 0.336, 0.9971, 0.0145], ["N", 0.1712, 0.1641, 0.0143], ["N", 0.3351, 0.5006, 0.0125], ["N", 0.501, 0.8315, 0.013], ["N", 0.5042, 0.3354, 0.0133], ["N", 0.6669, 0.664, 0.0104], ["N", 0.8316, 0.9973, 0.0156], ["N", 0.6676, 0.1678, 0.0148], ["N", 0.8358, 0.5038, 0.0125], ["N", 0.0006, 0.8344, 0.0142], ["N", 0.0042, 0.3295, 0.0148], ["Ga", 0.167, 0.6669, 0.0555], ["Ga", 0.3337, 0.9997, 0.0561], ["Ga", 0.1675, 0.1666, 0.056], ["Ga", 0.3343, 0.5005, 0.0548], ["Ga", 0.5002, 0.8329, 0.0552], ["Ga", 0.5009, 0.3345, 0.0553], ["Ga", 0.6666, 0.6657, 0.0541], ["Ga", 0.8325, 0.999, 0.0567], ["Ga", 0.6661, 0.167, 0.0562], ["Ga", 0.8333, 0.5012, 0.0551], ["Ga", 0.9994, 0.8326, 0.0558], ["Ga", 0.0013, 0.333, 0.0563], ["N", 0.0, 0.5, 0.0695], ["N", 0.1667, 0.8333, 0.0695], ["N", 0.0, 0.0, 0.0695], ["N", 0.1667, 0.3333, 0.0695], ["N", 0.3333, 0.6667, 0.0695], ["N", 0.3333, 0.1667, 0.0695], ["N", 0.5, 0.5, 0.0695], ["N", 0.6667, 0.8333, 0.0695], ["N", 0.5, 0.0, 0.0695], ["N", 0.6667, 0.3333, 0.0695], ["N", 0.8333, 0.6667, 0.0695], ["N", 0.8333, 0.1667, 0.0695], ["Ga", 0.0, 0.5, 0.1115], ["Ga", 0.1667, 0.8333, 0.1115], ["Ga", 0.0, 0.0, 0.1115], ["Ga", 0.1667, 0.3333, 0.1115], ["Ga", 0.3333, 0.6667, 0.1115], ["Ga", 0.3333, 0.1667, 0.1115], ["Ga", 0.5, 0.5, 0.1115], ["Ga", 0.6667, 0.8333, 0.1115], ["Ga", 0.5, 0.0, 0.1115], ["Ga", 0.6667, 0.3333, 0.1115], ["Ga", 0.8333, 0.6667, 0.1115], ["Ga", 0.8333, 0.1667, 0.1115], ["N", 0.1667, 0.6667, 0.1252], ["N", 0.3333, 1.0, 0.1252], ["N", 0.1667, 0.1667, 0.1252], ["N", 0.3333, 0.5, 0.1252], ["N", 0.5, 0.8333, 0.1252], ["N", 0.5, 0.3333, 0.1252], ["N", 0.6667, 0.6667, 0.1252], ["N", 0.8333, 1.0, 0.1252], ["N", 0.6667, 0.1667, 0.1252], ["N", 0.8333, 0.5, 0.1252], ["N", 0.0, 0.8333, 0.1252], ["N", 1.0, 0.3333, 0.1252], ["Ga", 0.1667, 0.6667, 0.1672], ["Ga", 0.3333, 1.0, 0.1672], ["Ga", 0.1667, 0.1667, 0.1672], ["Ga", 0.3333, 0.5, 0.1672], ["Ga", 0.5, 0.8333, 0.1672], ["Ga", 0.5, 0.3333, 0.1672], ["Ga", 0.6667, 0.6667, 0.1672], ["Ga", 0.8333, 1.0, 0.1672], ["Ga", 0.6667, 0.1667, 0.1672], ["Ga", 0.8333, 0.5, 0.1672], ["Ga", 0.0, 0.8333, 0.1672], ["Ga", 1.0, 0.3333, 0.1672], ["N", 0.0, 0.5, 0.181], ["N", 0.1667, 0.8333, 0.181], ["N", 0.0, 0.0, 0.181], ["N", 0.1667, 0.3333, 0.181], ["N", 0.3333, 0.6667, 0.181], ["N", 0.3333, 0.1667, 0.181], ["N", 0.5, 0.5, 0.181], ["N", 0.6667, 0.8333, 0.181], ["N", 0.5, 0.0, 0.181], ["N", 0.6667, 0.3333, 0.181], ["N", 0.8333, 0.6667, 0.181], ["N", 0.8333, 0.1667, 0.181], ["Ga", 0.0, 0.5, 0.223], ["Ga", 0.1667, 0.8333, 0.223], ["Ga", 0.0, 0.0, 0.223], ["Ga", 0.1667, 0.3333, 0.223], ["Ga", 0.3333, 0.6667, 0.223], ["Ga", 0.3333, 0.1667, 0.223], ["Ga", 0.5, 0.5, 0.223], ["Ga", 0.6667, 0.8333, 0.223], ["Ga", 0.5, 0.0, 0.223], ["Ga", 0.6667, 0.3333, 0.223], ["Ga", 0.8333, 0.6667, 0.223], ["Ga", 0.8333, 0.1667, 0.223], ["N", 0.1667, 0.6667, 0.2367], ["N", 0.3333, 1.0, 0.2367], ["N", 0.1667, 0.1667, 0.2367], ["N", 0.3333, 0.5, 0.2367], ["N", 0.5, 0.8333, 0.2367], ["N", 0.5, 0.3333, 0.2367], ["N", 0.6667, 0.6667, 0.2367], ["N", 0.8333, 1.0, 0.2367], ["N", 0.6667, 0.1667, 0.2367], ["N", 0.8333, 0.5, 0.2367], ["N", 0.0, 0.8333, 0.2367], ["N", 1.0, 0.3333, 0.2367], ["H", 0.3333, 1.0, 0.2586], ["H", 0.1667, 0.1667, 0.2586], ["H", 0.3333, 0.5, 0.2586], ["H", 0.5, 0.8333, 0.2586], ["H", 0.6667, 0.6667, 0.2586], ["H", 0.6667, 0.1667, 0.2586], ["H", 0.8333, 0.5, 0.2586], ["H", 0.0, 0.8333, 0.2586], ["H", 1.0, 0.3333, 0.2586], ["Ta", 0.9131, 0.0634, 0.8055], ["La", 0.3262, 0.878, 0.8612], ["O", 0.1654, 0.3355, 0.646], ["O", 0.1857, 0.0841, 0.9238], ["O", 0.9139, 0.0668, 0.8459], ["O", 0.8317, 0.6772, 0.6404], ["O", 0.688, 0.9667, 0.9081], ["O", 0.9438, 0.0739, 0.7349], ["O", 0.8258, 0.1546, 0.9639], ["O", 0.0789, 0.3809, 0.7054], ["O", 0.6189, 0.6751, 0.9028], ["La", 0.2278, 0.4705, 0.8578], ["O", 0.4758, 0.5708, 0.8444], ["Ta", 0.5676, 0.0368, 0.8043], ["O", 0.6848, 0.8644, 0.9593], ["O", 0.6819, 0.6507, 0.6853], ["La", 0.1235, 0.6466, 0.9293], ["O", 0.97, 0.234, 0.7889], ["O", 0.5608, 0.4432, 0.7887], ["O", 0.7893, 0.3071, 0.691], ["O", 0.6906, 0.3268, 0.9596], ["O", 0.789, 0.1533, 0.6433], ["Ta", 0.4903, 0.1282, 0.9331], ["O", 0.7701, 0.7547, 0.8383], ["O", 0.1503, 0.9154, 0.7356], ["O", 0.2294, 0.2159, 0.7578], ["O", 0.4303, 0.0808, 0.8127], ["La", 0.1444, 0.389, 0.7508], ["O", 0.2251, 0.6724, 0.832], ["O", 0.3165, 0.674, 0.9595], ["La", 0.8975, 0.5549, 0.6762], ["O", 0.3943, 0.9805, 0.9082], ["O", 0.7365, 0.1989, 0.8198], ["O", 0.8964, 0.4647, 0.9127], ["O", 0.8704, 0.704, 0.9564], ["O", 0.6553, 0.3303, 0.6421], ["O", 0.5964, 0.0133, 0.6917], ["O", 0.1925, 0.3043, 0.9618], ["O", 0.2308, 0.2658, 0.8386], ["Ta", 0.1074, 0.0644, 0.7352], ["La", 0.349, 0.2397, 0.8032], ["O", 0.1695, 0.1327, 0.6992], ["O", 0.1472, 0.7664, 0.7812], ["Ta", 0.107, 0.7205, 0.7384], ["O", 0.9694, 0.8251, 0.6895], ["La", 0.7648, 0.1442, 0.8692], ["O", 0.6785, 0.4956, 0.8747], ["O", 0.02, 0.5015, 0.6452], ["O", 0.2295, 0.6455, 0.7473], ["O", 0.9191, 0.5934, 0.7375], ["La", 0.1136, 0.0916, 0.8738], ["Ta", 0.3124, 0.29, 0.9352], ["O", 0.2598, 0.342, 0.9012], ["Ta", 0.724, 0.5028, 0.7653], ["La", 0.6884, 0.9784, 0.7348], ["O", 0.7843, 0.3803, 0.777], ["La", 0.5853, 0.6884, 0.7967], ["O", 0.3301, 0.5456, 0.7893], ["O", 0.146, 0.8074, 0.6407], ["O", 0.391, 0.73, 0.6417], ["O", 0.8901, 0.5346, 0.8258], ["Ta", 0.829, 0.0158, 0.9356], ["O", 0.3729, 0.1682, 0.9621], ["O", 0.4742, 0.498, 0.6411], ["La", 0.9891, 0.7737, 0.8169], ["O", 0.4807, 0.1735, 0.6868], ["Ta", 0.2601, 0.6737, 0.7918], ["O", 0.7663, 0.9293, 0.6857], ["O", 0.3709, 0.4704, 0.7096], ["O", 0.4785, 0.464, 0.9559], ["O", 0.9691, 0.9872, 0.6425], ["O", 0.5991, 0.0747, 0.7654], ["O", 0.6003, 0.7369, 0.7461], ["O", 0.9712, 0.9971, 0.9632], ["La", 0.2374, 0.5548, 0.6743], ["O", 0.6233, 0.4944, 0.7313], ["O", 0.5127, 0.0009, 0.6421], ["O", 0.6741, 0.8268, 0.6379], ["O", 0.8034, 0.6815, 0.7805], ["O", 0.7286, 0.9494, 0.7931], ["Ta", 0.8448, 0.3135, 0.9371], ["O", 0.6696, 0.2027, 0.9136], ["Ta", 0.5551, 0.6139, 0.7146], ["Ta", 0.6382, 0.1883, 0.6686], ["O", 0.4874, 0.7366, 0.6936], ["O", 0.0694, 0.4936, 0.7891], ["O", 0.1601, 0.9429, 0.8491], ["O", 0.9881, 0.4525, 0.9626], ["O", 0.1445, 0.7051, 0.699], ["Ta", 0.6408, 0.6313, 0.865], ["O", 0.0513, 0.7929, 0.9067], ["O", 0.0246, 0.994, 0.7923], ["O", 0.2847, 0.6705, 0.8934], ["O", 0.1554, 0.8511, 0.9613], ["O", 0.4464, 0.8294, 0.7947], ["Ta", 0.8406, 0.8255, 0.6647], ["O", 0.9175, 0.9421, 0.9112], ["O", 0.9172, 0.2092, 0.9149], ["O", 0.4763, 0.2864, 0.916], ["O", 0.9821, 0.3572, 0.8463], ["La", 0.9683, 0.19, 0.6746], ["Ta", 0.04, 0.8947, 0.9369], ["La", 0.3986, 0.3236, 0.6697], ["O", 0.5584, 0.9664, 0.8461], ["La", 0.2313, 0.9528, 0.6745], ["O", 0.3011, 0.1334, 0.6405], ["Ta", 0.9062, 0.3901, 0.8114], ["La", 0.6884, 0.512, 0.9258], ["O", 0.5103, 0.0141, 0.9612], ["Ta", 0.563, 0.8682, 0.6627], ["La", 0.4872, 0.7723, 0.9251]]}, "definitions": "The barrier for holes is the channel's valence edge less the insulator's, and that for electrons is the insulator's conduction edge less the channel's. By our own rule, the glass's valence edge passes over one filled level for every 20 anions, which in oxides usually puts it 0.2 to 0.7 eV under the highest, and with nitrogen can put it further. Its conduction edge passes over up to as many empty levels that are spread over fewer than ten atoms.", "run_times": ["r²SCAN and HSE06 on the channel's crystal (4 atoms): 11 s on 16 vCPUs (Intel Xeon).", "melt, quench and vibrations of the glass with PET-MAD, 6 runs (96 atoms): 707 to 2,110 s each on 4 vCPUs (AMD EPYC, Intel Xeon).", "r²SCAN relaxation of the glass in the DFT code, 6 runs (96 atoms): 249 to 568 s each on 16 vCPUs (AMD EPYC).", "levels of the glass in the DFT code, once with HSE06 and twice with dielectric-dependent PBE0, 6 runs (96 atoms): 239 to 573 s each on 16 vCPUs (AMD EPYC, Intel Xeon).", "melt and quench of the insulator on the channel with PET-MAD, 10 runs (279 atoms): 656 to 1,798 s each on 16 vCPUs (AMD EPYC, Intel Xeon).", "r²SCAN relaxation of the stack in the DFT code, 10 runs (369 atoms): 472 to 1,297 s each on 16 vCPUs (AMD EPYC, Intel Xeon)."]}